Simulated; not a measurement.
{"formula": "Ba4BiPO", "space_group": "I4mm", "property": "Raman spectrum", "method": {"name": "harmonic modes at Γ, from force constants by displacements in r²SCAN+rVV10, and Born charges and Raman tensors by perturbation theory in r²SCAN, with Placzek's formula for a powder's areas at 532 nm and 300 K, off resonance", "program": "The DFT code, with our own scripts for the modes, their symmetries and their areas", "known_error": "In our tests on 40 insulators, half of 110 measured Raman lines were met within 1.4%, and nine in ten within 7%; the line of largest area was the one that is measured strongest in 8 of 10 crystals (whose spectra we took from memory), and no efficiency was set against a measured one."}, "notes": ["Strongest means of largest area. Widths aren't calculated, and a narrow line may stand taller.", "Only a few kinds of bond are examined in naming a mode's motion, so it may also stretch others.", "The vibrations are calculated without spin–orbit coupling, which can shift them with such heavy atoms.", "Stability away from Γ wasn't calculated.", "The remaining notes are on the crystal's structure and ground state.", "The ground state's two gaps alone don't show whether spin–orbit coupling has inverted the bands.", "Without spin–orbit coupling, the gap in r²SCAN+rVV10 of a compound of Pb, Bi or Po can be far wider than the real one, as it is in PbTe and Bi₂Te₃.", "With spin–orbit coupling a gap in r²SCAN+rVV10 is usually too narrow, unless the bands are inverted, so it needn't be nearer the real one than the gap without."], "caution": "Some of these results are doubtful; see the notes after them.", "values": {"lines_allowed_by_symmetry": 12, "strongest_line_cm-1": 72, "strongest_line_percent_of_area": 37, "strongest_line_efficiency_1e-9_per_cm_per_sr": 1400, "total_efficiency_1e-9_per_cm_per_sr": 3600, "lines": [{"frequency_cm-1": 34, "symmetry": "E", "area_percent_of_strongest": null, "kinetic_energy_and_motion": "Ba 82%"}, {"frequency_cm-1": 52, "symmetry": "E", "area_percent_of_strongest": 5, "kinetic_energy_and_motion": "Ba 67%, Bi 29%"}, {"frequency_cm-1": 53, "symmetry": "B1", "area_percent_of_strongest": 22, "kinetic_energy_and_motion": "Ba 100%"}, {"frequency_cm-1": 72, "symmetry": "E", "area_percent_of_strongest": 100, "kinetic_energy_and_motion": "Ba 69%, Bi 29%"}, {"frequency_cm-1": 79, "symmetry": "A1", "area_percent_of_strongest": 16, "kinetic_energy_and_motion": "Ba 82%, Bi 15%"}, {"frequency_cm-1": 88, "symmetry": "A1", "area_percent_of_strongest": 20, "kinetic_energy_and_motion": "Bi 57%, Ba 41%"}, {"frequency_cm-1": 99, "symmetry": "E", "area_percent_of_strongest": 7, "kinetic_energy_and_motion": "Ba 63%, P 30%"}, {"frequency_cm-1": 118, "symmetry": "E", "area_percent_of_strongest": 5, "kinetic_energy_and_motion": "P 59%, Ba 40%"}, {"frequency_cm-1": 127, "symmetry": "A1", "area_percent_of_strongest": 38, "kinetic_energy_and_motion": "Ba 97%"}, {"frequency_cm-1": 197, "symmetry": "A1", "area_percent_of_strongest": 30, "kinetic_energy_and_motion": "P 93%"}, {"frequency_cm-1": 242, "symmetry": "E", "area_percent_of_strongest": 16, "kinetic_energy_and_motion": "O 89%; stretches Ba–O"}, {"frequency_cm-1": 280, "symmetry": "A1", "area_percent_of_strongest": 8, "kinetic_energy_and_motion": "O 94%; stretches Ba–O"}], "optical_modes_by_where_symmetry_allows_them": {"Raman": "B1", "Raman and infrared": "5A1 + 6E"}, "mean_electronic_permittivity": 8.02}, "structure": {"cell": {"a": 5.148, "c": 18.263}, "sites": [["Ba", "2a", 0, 0, 0], ["Ba", "2a", 0, 0, 0.3603], ["Ba", "4b", 0, 0.5, 0.1601], ["Bi", "2a", 0, 0, 0.8055], ["P", "2a", 0, 0, 0.536], ["O", "2a", 0, 0, 0.1389]], "relaxed_in": "r²SCAN+rVV10", "starting_structure": "a calculated one from the Open Quantum Materials Database"}, "ground_state": {"method": "r²SCAN+rVV10", "program": "dft", "energy_above_hull_meV_per_atom": 2, "magnetic_order": "none"}, "notes_on_the_results": {"notes": ["Its lines under 50 cm⁻¹ aren't counted among the strongest, in the shares or in the efficiencies. They lie close to the laser's own line, and their areas go nearly as the inverse square of an unsure frequency. As calculated, and in percent of the strongest line above 50 cm⁻¹, the area is 14 at 34 cm⁻¹.", "For the three strongest lines above 50 cm⁻¹, the sites with at least 15% of the kinetic energy are: Ba2 (58%) and Bi (29%) in the E line at 72 cm⁻¹; Ba1 (61%) and Ba3 (36%) in the A1 line at 127 cm⁻¹; P (93%) in the A1 line at 197 cm⁻¹. An element's sites are numbered in the structure's order.", "With a least direct gap of only 0.84 eV in r²SCAN+rVV10, the Raman strengths are rough, and in our test a gap of 1.2 eV gave ZnO the wrong strongest line. They grow fast as a gap narrows, so any error in the gap shows in them, and a laser of 2.33 eV that is near the real gap, or above it, gives other strengths, by resonance.", "Polar modes are given at their transverse frequencies, with only the Raman area that is scattered within about 15 cm⁻¹ of those. Their longitudinal and oblique waves scatter at other frequencies, up to 317 cm⁻¹, and are left out of the lines, the total and the shares."]}, "run_times": {"this_property": ["r²SCAN+rVV10 finite-difference Γ-point phonons with their ground state, 2 runs (7 atoms): 38 s (100 k-points) and 84 s (392 k-points) on 16 vCPUs (AMD EPYC).", "r²SCAN DFPT permittivity and Born charges with their ground state (7 atoms, 100 k-points, 600-point k-mesh for the density and further k-points of its own for the field's response): 57 s on 16 vCPUs (AMD EPYC).", "r²SCAN DFPT Raman tensors and χ⁽²⁾ with their ground state (7 atoms, 5×5×5 k-mesh, 12×12×12 k-mesh for the density and further k-points of its own for the field's response): 4.0 min on 16 vCPUs (AMD EPYC).", "Together these used 1.9 vCPU-hours."]}}